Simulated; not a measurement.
{"formula": "CuScO2", "space_group": "R-3m", "property": "phonon-limited carrier mobility", "of": {"carriers": "holes"}, "method": {"name": "An attempt at the iterated Boltzmann equation with all phonons and electron–phonon matrix elements in PBEsol at the structure given, dipoles and quadrupoles included, on bands that our own script fitted to HSE06's, with spin–orbit coupling in the bands but not in the permittivities", "program": "ABINIT 10.8.3, and our DFT code for HSE06's bands"}, "notes": ["The remaining notes are on the crystal's structure and ground state.", "r²SCAN binds monovalent Cu in oxides too weakly against divalent Cu and the metal, by about 0.1 eV for each Cu atom in our test against measurement. So it makes Cu₂O unstable against CuO and Cu, though the real one is stable.", "r²SCAN puts Cu's and Ag's filled d levels too high, so such a compound's gap is typically 0.8 to 1.5 eV too narrow, and can close."], "caution": "Some of these results are doubtful; see the notes after them.", "values": {"drift_mobility_300K_cm2_per_V_s": null}, "structure": {"cell": {"a": 3.216, "c": 17.031}, "sites": [["Cu", "3a", 0, 0, 0], ["Sc", "3b", 0, 0, 0.5], ["O", "6c", 0, 0, 0.107]], "relaxed_in": "r²SCAN", "starting_structure": "a measured one from the Crystallography Open Database"}, "ground_state": {"method": "r²SCAN", "program": "our DFT code", "energy_above_hull_meV_per_atom": 12, "magnetic_order": "none"}, "notes_on_the_results": {"notes": ["No value is given, since our fit of PBEsol's bands to HSE06's misses some of HSE06's levels near the edge by too much. The valleys that are named are PBEsol's, so their places and number may be wrong, above all if it inverts the bands.", "The run's numbers follow all the same, and may be far off. Its mobility at 300 K came out at 14 cm²/(V s) as a mean over directions, with 17 in the basal plane and 9.1 along c.", "The holes lie in three valleys at the zone-boundary point k = (0.5, 0, 0.5) in the cell's reciprocal vectors.", "Averaged over the holes at 300 K, their conductivity mass is 1.72 mₑ as a mean over directions and their density-of-states mass, for all the valleys together, 8.04 mₑ. The mobility and that conductivity mass imply that they lose their momentum every 14 fs.", "With PBEsol's gap widened by 1.51 eV, and without spin–orbit coupling, the electronic permittivity is 5.0 and the static one 13.1 as a mean over directions. The difference between their inverses, 0.12, and the polar phonons' energy set how strongly those of long wavelength scatter. The highest phonon has 90 meV. At shorter wavelengths the scattering keeps more of PBEsol's own screening.", "With a third as many wavevectors for the carriers, the mobility is 22% higher, so a finer mesh would probably lower it further."], "on_the_method": {"known_error": "It leaves out defects, dopants, polarons and two-phonon scattering, and our tests, in which ten mobilities came out 0.7 to 3.2 times those measured, had no run that failed a check, as this one did."}}, "run_times": {"this_property": ["ABINIT, PBEsol search for band valleys with its ground state (4 atoms, bands with spin–orbit coupling): 19 min on 32 vCPUs (AMD EPYC).", "ABINIT, PBEsol DFPT electron–phonon coupling with its ground state and iterative Boltzmann mobilities (4 atoms, 5×5×5 q-mesh, k-meshes up to 14×14×14 near the band edge, bands with spin–orbit coupling): 2.0 h on 60 vCPUs (Intel Xeon)."]}}